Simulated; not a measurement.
{"formula": "NiRh2Zn", "space_group": "I-4m2", "property": "band gap", "method": {"name": "HSE06, without phonons or spin–orbit coupling", "program": "dft", "known_error": "In our tests HSE06 closed several narrow gaps, of up to 0.3 eV, and an optical one of 0.75 eV. A zero can also be false where the real crystal has a lower symmetry."}, "structure": {"cell": {"a": 3.686, "c": 7.526}, "sites": [["Ni", "2a", 0, 0, 0], ["Rh", "2b", 0, 0, 0.5], ["Rh", "2c", 0, 0.5, 0.25], ["Zn", "2d", 0, 0.5, 0.75]], "relaxed_in": "r²SCAN", "starting_structure": "a calculated one from the Alexandria database"}, "values": {"band_gap_eV": 0.0}, "ground_state": {"method": "r²SCAN", "program": "dft", "energy_above_hull_meV_per_atom": 66, "band_gap_eV": 0.0, "magnetic_order": "none"}, "notes_on_the_results": {"notes": ["The remaining notes are on the crystal's structure and ground state.", "Another structure of this formula, one built by analogy with a form of FeRh₂Zn, in space group Fm-3m, lies 36 meV per atom below the crystal."]}, "run_times": {"this_property": ["HSE06 single point with band energies (4 atoms, 432 k-points, bands at 11 k-points): 18 s on 16 vCPUs (AMD EPYC)."]}}